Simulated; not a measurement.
{"material": "amorphous SiO₂/largely crystalline HfO₂ with an oxide layer of 75% Ce and 25% Lu", "family": "dipole layers between amorphous silica and largely crystalline hafnia", "design": {"dopant": "Lu", "codopant": "Ce", "share": 75}, "added_cations_1e14_per_cm2": {"Ce": 5.44, "Lu": 1.81}, "method": "Learned potentials made this structure. NEP89 quenched the two films, and PET-MAD relaxed them, and then, with every mass set to 25 u, melted the middle of the stack at 5000 K, held it at 3200 K for 4.5 ps, cooled it to 1400 K in 9 ps and then to 100 K, and relaxed it. r²SCAN at 500 eV (PAW, Γ point, dipole correction) then relaxed it for up to 12 steps, towards 0.12 eV/Å. Atoms tagged 0 stayed where the potentials put them, and those tagged 2 moved as one body. The undoped stacks' and crystalline oxides' values were calculated beforehand in the DFT code, with the same PAW files. A threshold shift is the vacuum step of a blank, which is the same stack with a layer of HfO₂, less this stack's.", "check_against_measurements": "This method missed its check: for six elements, differences between mean shifts were 0.32 V off, where 0.25 was allowed and predicting no change gives 0.44. That supports a large change's direction, and not its size. The other quantities are unchecked. No measured shift was compared for Ce. No measured shift was compared for Lu.", "limits": "There is no silicon channel, gate metal or fixed charge, and the layer was put at the interface by hand. The potentials have no explicit long-range electrostatics. PET-MAD's energies favour large dipoles more than r²SCAN's do, so it probably exaggerates differences between layers. The slab's free faces can set its gap. The melt's height is fixed by an assumed volume for each oxide, which the added thickness mostly repeats.", "note": "This is one small glass. Its step scatters from glass to glass by 0.6 to 1.2 V, depending on the layer, so only the mean of many is a prediction. A state's shares are as the DFT code divides it among the atoms, and another division would give other shares.", "zero_of_the_shifts": "The blank only adds HfO₂ to HfO₂, which should shift nothing, yet its vacuum step lies 0.26 ± 0.05 V from that of the stack with no layer, for an unknown cause. So the zero of these shifts is unsure by about that much, and those from the blank were mostly more negative than the measured ones.", "threshold_shift_of_all_cells_V": {"mean": -0.427, "standard_error": 0.062, "cells": 127, "mean_from_the_stack_with_no_layer": -0.159}, "r2SCAN": {"vacuum_step_hafnia_less_silica_eV": -0.614, "slab_gap_eV": 1.283, "highest_filled_state_shares": {"Si": 0.0, "O": 0.95, "Hf": 0.04, "Ce": 0.0, "Lu": 0.0}, "lowest_empty_state_shares": {"Si": 0.0, "O": 0.04, "Hf": 0.0, "Ce": 0.96, "Lu": 0.0}, "threshold_shift_V": -1.165, "largest_force_left_eV_per_angstrom": 0.823, "dopants": {"Ce": {"effective_coordination_number": 5.55, "oxygen_bond_angstrom": 2.252, "share_of_its_oxygens_on_Si": 0.36, "share_of_its_oxygens_on_Hf": 0.56}, "Lu": {"effective_coordination_number": 5.38, "oxygen_bond_angstrom": 2.226, "share_of_its_oxygens_on_Si": 0.75, "share_of_its_oxygens_on_Hf": 0.58}}, "Si_O_Si_bridges": 39, "oxygens_on_one_Si": 18, "O_O_bonds": 0}, "structure_from_the_learned_potentials": {"cell_angstrom": [10.5, 10.5, 29.0], "elements": "Si O O Si O O O O O O O O O O Si O O O O Si O Si O Si O O O Si O O Si O Si Si O O O O O Si O O Si Si Si Si Si O O O O O O Si Si O O O Si Si Si Si O O O O O O Si Si O O O O O Hf O O Hf Hf O O O Hf Hf O Hf O Hf O O Hf O O O O O O O O O O Hf Hf O Hf O Hf Hf Hf O O Hf O O O O O O O O Hf O O O O O O Hf O O Hf O Hf Hf O Hf O Hf Hf Hf O O O O Ce O O O O O O Ce O Ce O O O O O Lu Ce O Lu O Ce Ce", "tags": "01100000110010110111111101010010011001101110101111100110110000110000011012222112121222122211122222122121112111112111221112112121122211112221212211111111111111111111111", "positions_angstrom": [[5.218, 5.362, 7.814], [1.264, 6.091, 11.356], [8.142, 3.73, 9.111], [4.324, 3.213, 5.925], [1.137, 1.319, 5.741], [6.629, 0.207, 5.944], [0.399, 10.289, 7.895], [4.559, 6.758, 7.255], [2.635, 4.573, 9.685], [0.063, 0.562, 11.268], [2.836, 3.386, 5.284], [2.194, 7.564, 6.471], [0.584, 8.091, 9.91], [7.838, 1.337, 8.061], [1.704, 3.288, 9.212], [9.53, 5.95, 9.762], [4.456, 1.588, 6.054], [9.113, 9.577, 9.543], [6.43, 7.028, 11.484], [8.963, 2.59, 15.508], [5.574, 5.568, 9.414], [4.673, 9.576, 9.186], [4.635, 10.251, 10.62], [4.96, 6.48, 15.91], [0.028, 6.51, 5.323], [5.011, 7.376, 18.803], [10.154, 7.907, 7.476], [10.437, 6.836, 10.76], [5.563, 3.87, 5.049], [4.366, 4.037, 7.348], [1.425, 1.389, 11.675], [4.326, 9.26, 6.103], [7.028, 4.199, 5.751], [9.451, 4.634, 8.867], [9.297, 7.153, 11.877], [3.38, 8.829, 8.467], [7.637, 2.713, 5.959], [5.69, 8.284, 9.339], [4.144, 7.88, 16.218], [1.472, 2.885, 6.02], [3.809, 6.819, 10.682], [7.749, 7.155, 13.869], [7.805, 6.537, 12.361], [0.607, 7.782, 6.153], [2.769, 5.574, 11.004], [0.201, 0.11, 6.274], [9.096, 0.038, 10.863], [6.498, 6.512, 16.501], [1.267, 2.385, 12.924], [5.264, 4.328, 18.419], [2.714, 8.369, 13.436], [1.792, 2.91, 7.611], [9.182, 0.542, 5.962], [5.378, 7.016, 10.267], [7.513, 2.252, 9.384], [9.522, 5.233, 7.372], [6.084, 2.573, 10.081], [1.974, 2.09, 10.274], [10.381, 8.952, 8.708], [7.81, 1.194, 6.459], [5.103, 0.162, 6.496], [3.623, 8.076, 7.042], [0.154, 3.692, 9.352], [8.17, 1.361, 10.588], [5.194, 0.178, 8.103], [0.514, 9.245, 5.439], [6.644, 5.122, 7.046], [0.252, 3.848, 5.547], [9.777, 5.136, 5.785], [2.903, 9.961, 13.522], [2.465, 0.232, 12.152], [8.309, 4.967, 5.063], [0.038, 6.992, 19.869], [5.429, 8.43, 22.126], [5.43, 5.711, 21.942], [1.932, 6.965, 23.523], [1.931, 5.712, 21.942], [3.863, 1.877, 19.627], [8.932, 5.797, 19.672], [5.427, 1.71, 23.515], [7.171, 9.753, 20.197], [3.677, 0.417, 23.88], [3.682, 9.801, 20.27], [7.178, 9.548, 22.412], [0.179, 4.302, 22.429], [1.926, 3.185, 22.133], [5.491, 5.733, 19.834], [7.176, 2.857, 23.949], [8.926, 1.71, 23.518], [8.929, 3.188, 22.136], [8.997, 2.033, 18.424], [3.481, 8.563, 18.083], [1.945, 2.119, 17.949], [7.178, 8.111, 23.945], [1.922, 0.461, 21.928], [8.933, 5.716, 21.948], [8.926, 0.463, 21.929], [1.931, 8.432, 22.125], [10.371, 2.832, 16.358], [0.177, 2.856, 23.951], [5.427, 0.459, 21.928], [10.089, 8.071, 14.948], [3.679, 4.3, 22.422], [2.105, 0.818, 19.731], [8.961, 4.595, 18.034], [3.513, 3.439, 17.505], [3.68, 8.113, 23.944], [1.817, 5.746, 19.856], [3.26, 4.827, 14.356], [0.225, 3.169, 18.428], [9.069, 7.192, 17.732], [1.832, 4.623, 18.197], [5.43, 6.964, 23.524], [5.224, 9.962, 18.008], [3.648, 4.944, 20.348], [0.103, 4.462, 20.225], [7.176, 0.415, 23.884], [3.682, 5.668, 23.896], [0.193, 9.754, 20.299], [6.953, 1.702, 19.752], [1.862, 10.267, 14.793], [3.68, 9.548, 22.408], [1.727, 5.946, 14.639], [5.454, 2.596, 12.8], [7.18, 5.668, 23.902], [8.656, 4.153, 15.038], [8.93, 8.434, 22.134], [0.331, 1.78, 19.964], [9.004, 0.574, 19.8], [5.429, 3.184, 22.13], [0.187, 5.669, 23.905], [1.926, 1.71, 23.516], [7.295, 6.966, 19.791], [5.305, 0.516, 19.822], [1.569, 7.889, 15.042], [2.391, 7.532, 19.355], [0.181, 9.55, 22.41], [0.174, 0.415, 23.885], [8.932, 6.967, 23.53], [0.324, 8.536, 18.596], [7.179, 4.302, 22.427], [7.225, 4.512, 20.248], [3.677, 2.858, 23.945], [0.184, 8.113, 23.944], [1.578, 7.949, 17.012], [7.134, 8.449, 18.235], [2.882, 3.151, 15.462], [8.29, 9.847, 12.082], [6.928, 0.48, 14.011], [7.31, 9.446, 16.068], [4.396, 0.01, 13.891], [3.525, 4.761, 12.209], [5.861, 0.777, 12.09], [4.871, 6.045, 14.331], [8.606, 9.606, 14.276], [7.566, 2.105, 16.202], [1.929, 9.97, 18.292], [5.04, 2.108, 17.044], [9.514, 1.336, 14.587], [9.138, 9.711, 18.309], [5.8, 4.173, 11.52], [7.11, 3.138, 18.225], [3.979, 5.222, 16.402], [1.226, 1.814, 14.964], [7.613, 4.953, 12.189], [8.632, 6.141, 15.772], [5.746, 0.538, 15.819]]}, "structure_after_r2SCAN": {"cell_angstrom": [10.5, 10.5, 29.0], "elements": "Si O O Si O O O O O O O O O O Si O O O O Si O Si O Si O O O Si O O Si O Si Si O O O O O Si O O Si Si Si Si Si O O O O O O Si Si O O O Si Si Si Si O O O O O O Si Si O O O O O Hf O O Hf Hf O O O Hf Hf O Hf O Hf O O Hf O O O O O O O O O O Hf Hf O Hf O Hf Hf Hf O O Hf O O O O O O O O Hf O O O O O O Hf O O Hf O Hf Hf O Hf O Hf Hf Hf O O O O Ce O O O O O O Ce O Ce O O O O O Lu Ce O Lu O Ce Ce", "tags": "01100000110010110111111101010010011001101110101111100110110000110000011012222112121222122211122222122121112111112111221112112121122211112221212211111111111111111111111", "positions_angstrom": [[5.218, 5.362, 7.814], [1.261, 6.098, 11.361], [8.089, 3.715, 9.118], [4.324, 3.213, 5.925], [1.137, 1.319, 5.741], [6.629, 0.207, 5.944], [0.399, 10.289, 7.895], [4.559, 6.758, 7.255], [2.425, 4.763, 9.431], [0.072, 0.978, 11.16], [2.836, 3.386, 5.284], [2.194, 7.564, 6.471], [0.598, 8.089, 9.889], [7.838, 1.337, 8.061], [1.667, 3.331, 9.17], [9.604, 5.886, 9.717], [4.456, 1.588, 6.054], [9.17, 9.661, 9.528], [6.402, 7.0, 11.407], [9.004, 2.228, 15.009], [5.568, 5.55, 9.402], [4.67, 9.556, 9.148], [4.5, 10.193, 10.588], [5.03, 5.759, 15.259], [0.028, 6.51, 5.323], [5.061, 6.842, 18.126], [10.154, 7.907, 7.476], [10.458, 6.813, 10.7], [5.563, 3.87, 5.049], [4.366, 4.037, 7.348], [1.555, 1.46, 11.632], [4.326, 9.26, 6.103], [7.028, 4.199, 5.751], [9.432, 4.566, 8.845], [9.266, 7.135, 11.748], [3.38, 8.829, 8.467], [7.637, 2.713, 5.959], [5.713, 8.293, 9.303], [4.084, 7.099, 15.546], [1.472, 2.885, 6.02], [3.773, 6.836, 10.57], [7.712, 7.106, 13.69], [7.798, 6.5, 12.182], [0.607, 7.782, 6.153], [2.723, 5.586, 10.831], [0.201, 0.11, 6.274], [9.227, 0.134, 10.838], [6.554, 5.904, 15.878], [1.728, 2.357, 12.984], [5.34, 3.859, 17.877], [2.719, 8.061, 12.949], [1.792, 2.91, 7.611], [9.182, 0.542, 5.962], [5.343, 7.009, 10.196], [7.477, 2.237, 9.403], [9.522, 5.233, 7.372], [6.045, 2.555, 10.125], [2.136, 2.233, 10.285], [10.381, 8.952, 8.708], [7.81, 1.194, 6.459], [5.103, 0.162, 6.496], [3.623, 8.076, 7.042], [0.073, 3.535, 9.314], [8.037, 1.265, 10.619], [5.194, 0.178, 8.103], [0.514, 9.245, 5.439], [6.644, 5.122, 7.046], [0.252, 3.848, 5.547], [9.777, 5.136, 5.785], [2.836, 9.642, 13.222], [2.302, 0.074, 11.98], [8.309, 4.967, 5.063], [0.091, 6.505, 19.233], [5.446, 7.942, 21.517], [5.447, 5.223, 21.333], [1.949, 6.478, 22.914], [1.948, 5.224, 21.333], [3.686, 1.482, 19.086], [8.96, 5.34, 19.152], [5.444, 1.222, 22.906], [7.153, 9.234, 19.517], [3.694, -0.071, 23.271], [3.725, 9.398, 19.657], [7.195, 9.06, 21.803], [0.196, 3.815, 21.82], [1.943, 2.697, 21.524], [5.526, 5.268, 19.261], [7.192, 2.37, 23.34], [8.942, 1.222, 22.908], [8.945, 2.701, 21.527], [9.053, 1.483, 17.789], [3.493, 7.967, 17.42], [1.821, 1.496, 17.299], [7.194, 7.624, 23.336], [1.939, -0.026, 21.319], [8.949, 5.228, 21.339], [8.942, -0.025, 21.32], [1.947, 7.944, 21.516], [10.372, 2.649, 15.855], [0.193, 2.369, 23.342], [5.444, -0.029, 21.318], [10.277, 7.399, 14.453], [3.695, 3.812, 21.813], [2.02, 0.229, 19.163], [9.003, 4.135, 17.53], [3.611, 2.832, 17.207], [3.697, 7.626, 23.335], [1.871, 5.259, 19.281], [3.375, 3.818, 13.837], [0.221, 2.703, 17.936], [9.081, 6.725, 17.092], [1.951, 4.014, 17.686], [5.446, 6.476, 22.915], [5.148, 9.389, 17.363], [3.686, 4.432, 19.738], [0.133, 3.996, 19.649], [7.192, -0.072, 23.275], [3.699, 5.181, 23.288], [0.261, 9.262, 19.674], [7.066, 1.185, 19.321], [1.88, 9.795, 14.55], [3.696, 9.061, 21.799], [1.988, 5.191, 14.169], [5.02, 2.56, 12.806], [7.196, 5.181, 23.293], [8.633, 3.699, 14.374], [8.946, 7.947, 21.525], [0.305, 1.299, 19.444], [8.996, 0.071, 19.199], [5.446, 2.696, 21.521], [0.204, 5.182, 23.296], [1.942, 1.222, 22.907], [7.318, 6.486, 19.209], [5.257, 0.166, 19.102], [1.782, 7.104, 14.491], [2.51, 7.017, 18.819], [0.197, 9.062, 21.801], [0.191, -0.072, 23.276], [8.948, 6.479, 22.921], [0.347, 8.036, 17.964], [7.195, 3.815, 21.818], [7.256, 4.042, 19.677], [3.693, 2.37, 23.336], [0.2, 7.625, 23.335], [1.624, 7.293, 16.47], [7.095, 7.975, 17.659], [3.306, 2.225, 15.242], [8.75, 9.696, 12.056], [6.911, 0.202, 13.576], [7.299, 9.154, 15.661], [4.344, -0.302, 13.57], [3.48, 4.541, 11.787], [5.722, 0.803, 11.927], [5.013, 5.306, 13.678], [8.819, 9.227, 14.072], [7.57, 1.786, 15.672], [1.948, 9.406, 17.662], [5.298, 1.392, 17.145], [9.653, 0.89, 14.292], [9.189, 9.211, 17.69], [5.713, 4.244, 11.659], [7.192, 2.665, 17.768], [4.161, 4.437, 15.765], [1.376, 1.287, 15.054], [7.665, 4.922, 12.054], [8.732, 5.651, 15.247], [5.747, 0.162, 15.387]]}, "run_times": ["melt and quench of 2 cells with the learned potential PET-MAD, 64 runs (167 atoms): 2,022 to 11,481 s each on 4 vCPUs (AMD EPYC, Intel Xeon).", "r²SCAN relaxation, 128 runs (167 atoms): 419 to 11,751 s each on 16 vCPUs (AMD EPYC, Intel Xeon).", "HSE06 single point, 4 runs (167 atoms): 603 to 1,278 s each on 16 vCPUs (AMD EPYC, Intel Xeon)."]}